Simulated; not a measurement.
{"property": "capture of carriers at a defect's level", "host": "Hf₀.₅Zr₀.₅O₂ in hafnia's polar orthorhombic form, with Hf and Zr in alternate (001) planes", "formula": "HfZrO4", "space_group": "Pc", "defect": "Ga on a site of Hf next to Ga on a site of Hf", "symbol": "Ga_Hf–Ga_Hf", "level": "(-2/-3)", "series": ["Capture at the levels of Ga_Hf–Ga_Hf in Hf₀.₅Zr₀.₅O₂ in hafnia's polar orthorhombic form, with Hf and Zr in alternate (001) planes", "Capture at the (-2/-3) level of Ga_Hf in Hf₀.₅Zr₀.₅O₂ in hafnia's polar orthorhombic form, with Hf and Zr in alternate (001) planes, alone and with a neighbouring defect"], "method": "Every value is calculated by DFT, and not measured, in our plane-wave PAW DFT code. Each is under its method's name: the screened hybrid HSE06; DD-r²SCAN, which is r²SCAN with a share of 1/ε∞ = 0.205 of unscreened exact exchange; the middle-range hybrid HISS; or plain r²SCAN, whose gap is too narrow. The cell has 144 sites, on r²SCAN's lattice, with one mean-value k-point and smooth cutoffs centred on 510 eV (HSE06 and HISS) and 540 eV (DD-r²SCAN and r²SCAN). Each charge's start came from a search of many sites, shapes and spins in r²SCAN and HSE06, on an earlier build. HSE06 relaxed those starts. To find two states that a downhill path joins, one charge's structure is then given the other charge and relaxed. Each method relaxed both states at those spins, and followed each along the line through the minima, with closed shells kept unpolarised. Lower electronic states were searched for at both minima's structures, and not at the other points. The points take a looser SCF tolerance than the default, which moved a test's energy by under 0.2 meV. Where the carrier leaves its orbital on the defect, the difference of the two curves is extended as a straight line. Levels have Kumagai and Oba's correction (Phys. Rev. B 89, 195205), and count from that method's own band edges. The ions beyond the cell are added, as a second vibration that a point charge displaces, to the relaxation energies, Huang–Rhys factors, light, barriers and cross-sections. Cross-sections follow Alkauskas, Yan and Van de Walle (Phys. Rev. B 90, 075202), on each method's anharmonic curves. All take HSE06's electron–phonon coupling with the bands within 26 meV of the edge, uncorrected for the cell's charge, and a point charge's Sommerfeld factor at HSE06's harmonic mean mass. That analysis is by our own code. There is no spin–orbit coupling, dispersion term, vibrational entropy or narrowing of the gap by vibrations.", "lab_check": {"result": "This kind missed most of the marks that were set before it was compared with measurements. Only its levels passed. The figures are HSE06's, mostly for Si, Ge and GaN, and no gate oxide or silicon nitride was checked.", "levels": "Passed in HSE06 and DD-r²SCAN, and missed in the other two. 55 of 57 were found, and missed by 0.13 eV on average (10% of the gap), and by up to 0.67. DD-r²SCAN's missed by 0.13, HISS's by 0.18 and r²SCAN's by 0.28. Differences within a host missed by 0.14 eV, which is 90% of their mean size, though those over 0.2 eV had the right sign in 93% of pairs. The only three in oxides (Ga₂O₃ and ZnO) were all about 0.4 eV too shallow (34 to 71% of their depth). HSE06's gaps of GaN and AlN are 8% too narrow, and the other hybrids' 5 to 16% too wide. Oxides' gaps may be further off.", "relaxation_energies": "Missed. 20 were too large by 0.17 eV on average (53% of the measured mean), as an offset and not a factor, and the other hybrids' were larger still. In GaN about 0.07 eV of that comes from how the measured ones are defined. Changes within a host were good to 28%, and those over 0.1 eV had the right sign in 96% of pairs. Ten phonon energies were 37% too low, largely as they leave out the ions beyond the cell.", "light": "Missed. All 16 energies were too low, by 0.45 eV on average (17%; DD-r²SCAN's missed by 12% and HISS's by 11%) and by up to 1.3 in ZnO, though changes over 0.2 eV within a host all had the right sign. Ten widths in GaN were within 11% on average, but their order was unreliable.", "cross_sections": "Missed badly. 30 of 44 got a value. The 16 that release under three times their relaxation energy were off by a median factor of 10, and by up to 10⁵. The other 14 were off by a median factor of about 6,000, and by up to 10¹⁰ or more, nearly all too low, as were all 7 at attractive centres.", "barriers": "Missed. The cross-sections' own had a value for only 11, which missed by 0.02 eV on average, or as much as their size. Of the 16 classical barriers on the curves, 8 were under 0.1 eV, and the rest were 0.12 to 2.3 eV. So a high barrier or a small cross-section here doesn't show that the real capture is slow."}, "known_error": "A random sample, of 69 levels of 25 defects, was repeated in HSE06 in a cell about twice as large, at one k-point. In gaps over 2 eV the levels moved by 0.3% of the gap on average, the relaxation energies by 1.5% of their mean and the barriers by 5% of theirs. In narrower gaps those were 1.3%, 7% and 27%, the last mostly in a few cases. Cross-sections typically moved under twofold, but at worst by over 10⁵ (in Ge). By the later, fuller set of those repeats, about one in nine distances between the minima, and one in seven Huang–Rhys factors, moved by 10% or more. Searching 26 crossings in all coordinates changed their barriers by about 20% of their mean, and lowered 5 by over 0.1 eV. In a small cell, VASP's HSE06 repeated 172 sums of the two relaxation energies to 0.3% of their mean in the wider gaps, and to 0.5% in the narrower. In one more it ended in another electronic state, and was 55% higher. A barrier that rests on an extended curve is rough. Searching 61 defects again, with three times the random moves, found a lower state at 7 of their 183 stable charges (4%).", "definitions": "Q is the mass-weighted distance along the straight line from the higher charge's minimum (x = 0) to the lower's (x = 1). A charge's relaxation energy is its energy at the other's structure above its own minimum. Its phonon energy is from the cell's curvature along Q about that minimum, and its Huang–Rhys factor counts the phonons in its relaxation. A barrier on the curves is the least classical energy at which the two states meet, with the carrier at its band's edge. Tunnelling or a crossing off the line can make a real activation energy far lower, and a repulsive centre's field adds to it. Marcus's is (released − λ)²/4λ, for the mean relaxation energy λ, where the two are within twofold. A capture is inverted if it releases more than the final charge's relaxation energy. Light's energies are vertical ones, between the level and that band's edge. They're given where they lie in the gap and both charges keep the carrier on the defect, and don't show that it glows. A width is at half height, for a Gaussian. It takes one vibration along the line for all those in the cell, and so is narrower than they would give wherever soft and stiff ones both take part. A cross-section is for direct capture by many phonons alone, into one final structure, and is the coefficient over √(3kT/m), with the density-of-states mass. It leaves out capture through excited or hydrogen-like states, other vibrations, Auger capture and light, so a real one can be far larger. The carrier is taken to be in its band, though many oxides trap holes by themselves. A host's atom between the sites, with an empty site beside it, has sometimes just swung aside by about 1 Å, with its bonds whole. A small v is a vacancy.", "notes_with_values_in_HSE06_unless_they_name_another_method": ["In this host HSE06 traps a hole with no defect, about 0.35 eV from its band's edge. So a defect binds one only by as much as its level is deeper than that.", "Some of these results are doubtful; see the notes after them."], "band_gap_eV": {"HSE06": 5.62, "DD-r²SCAN": 6.33, "HISS": 6.49, "r²SCAN": 4.47}, "level_above_valence_band_eV": {"HSE06": 5.54, "DD-r²SCAN": 5.98, "HISS": 6.26, "r²SCAN": 4.7}, "distance_between_the_minima_u½Å": {"HSE06": 5.5, "DD-r²SCAN": 5.84, "HISS": 6.07, "r²SCAN": 5.21}, "longest_move_of_an_atom_Å": {"HSE06": 0.53, "DD-r²SCAN": 0.56, "HISS": 0.58, "r²SCAN": 0.51}, "part_of_each_relaxation_energy_from_ions_beyond_the_cell_eV": 0.29, "states": [{"charge": -2, "net_spin_μB": 0, "structure_in_HSE06": "One Ga lies on a 7-fold site of Hf, with 6 O at 1.91 to 2.24 Å. One Ga lies on a 7-fold site of Hf, with 6 O at 1.92 to 2.32 Å. Those two atoms are 3.55 Å apart.", "relaxation_energy_eV": {"HSE06": 1.56, "DD-r²SCAN": 1.69, "HISS": 1.77, "r²SCAN": 1.36}, "phonon_energy_meV": {"HSE06": 30, "DD-r²SCAN": 31, "HISS": 31, "r²SCAN": 29}, "Huang_Rhys_factor": {"HSE06": 46.0, "DD-r²SCAN": 49.0, "HISS": 51.0, "r²SCAN": 41.0}}, {"charge": -3, "net_spin_μB": 1, "structure_in_HSE06": "One Ga lies 0.37 Å from a 7-fold site of Hf, with 5 O at 1.97 to 2.51 Å. One Ga lies 0.39 Å from a 7-fold site of Hf, with 5 O at 1.91 to 2.27 Å. Those two atoms are 3.34 Å apart.", "relaxation_is_a_rough_one_from_an_extended_curve_in": "HSE06, DD-r²SCAN, HISS and r²SCAN", "relaxation_energy_eV": {"HSE06": 1.17, "DD-r²SCAN": 1.34, "HISS": 1.57, "r²SCAN": 1.01}, "phonon_energy_meV": {"HSE06": 21, "DD-r²SCAN": 22, "HISS": 23, "r²SCAN": 20}, "Huang_Rhys_factor": {"HSE06": 45.0, "DD-r²SCAN": 52.0, "HISS": 61.0, "r²SCAN": 40.0}}], "electron_capture": {"reaction": "Ga_Hf–Ga_Hf(-2) + e⁻ → Ga_Hf–Ga_Hf(-3)", "centre": "repulsive", "energy_released_eV": {"HSE06": 0.08, "DD-r²SCAN": 0.35, "HISS": 0.24, "r²SCAN": -0.24}, "barrier_rests_on_an_extended_curve_in": "HSE06, DD-r²SCAN, HISS and r²SCAN", "Marcus's_barrier_eV": {"HSE06": 0.3, "DD-r²SCAN": 0.22, "HISS": 0.31, "r²SCAN": 0.43}, "absorbed_light_that_frees_the_carrier_eV": {"HSE06": 1.64, "DD-r²SCAN": 2.05, "HISS": 2.01, "r²SCAN": 1.12}, "direct_multiphonon_cross_section_at_300_K_cm²": {"HSE06": 1.5e-24, "DD-r²SCAN": 5.4e-23, "HISS": "under 1e-24", "r²SCAN": "under 1e-24"}, "in_HSE06": {"coupling_eV_per_u½Å": 0.009, "coupling_taken_at": "Ga_Hf–Ga_Hf(-3)", "Sommerfeld_factor_at_300_K": 0.0004, "coefficient_at_300_K_cm³_per_s": 1.3e-17, "cross_section_cm²": {"150 K": "under 1e-24", "450 K": 3.1e-22}}}, "hole_capture": {"reaction": "Ga_Hf–Ga_Hf(-3) + h⁺ → Ga_Hf–Ga_Hf(-2)", "centre": "attractive", "energy_released_eV": {"HSE06": 5.54, "DD-r²SCAN": 5.98, "HISS": 6.26, "r²SCAN": 4.7}, "barrier_on_the_curves_eV": {"HSE06": "over 2.5", "DD-r²SCAN": "over 2.5", "HISS": "over 2.5", "r²SCAN": "over 2.5"}, "Marcus's_barrier_eV": {"HSE06": "over 2.5", "DD-r²SCAN": "over 2.5", "HISS": "over 2.5", "r²SCAN": "over 2.5"}, "emitted_light_eV": {"HSE06": 3.98, "DD-r²SCAN": 4.28, "HISS": 4.48, "r²SCAN": 3.34}, "its_width_at_0_K_eV": {"HSE06": 0.46, "DD-r²SCAN": 0.46, "HISS": 0.46, "r²SCAN": 0.44}, "doubts_on_the_cross_section": "In HSE06 the capture releases over three times its relaxation energy, where one vibration gives far too little, and other routes usually take over. An attractive centre often captures much faster through its hydrogen-like states.", "direct_multiphonon_cross_section_at_300_K_cm²": {"HSE06": "under 1e-24", "DD-r²SCAN": "under 1e-24", "HISS": "under 1e-24", "r²SCAN": "under 1e-24"}, "in_HSE06": {"coupling_eV_per_u½Å": 0.04, "coupling_taken_at": "Ga_Hf–Ga_Hf(-3)", "Sommerfeld_factor_at_300_K": 27.0}}, "agreement_between_methods": {"the_level_lies": {"in the gap's upper half": "HSE06, DD-r²SCAN and HISS", "outside the gap": "r²SCAN"}, "the_lower_barrier_on_the_curves_is": {"the electron's": "HSE06, DD-r²SCAN, HISS and r²SCAN"}, "the_electron's_capture_is": {"not inverted": "HSE06, DD-r²SCAN, HISS and r²SCAN"}, "the_hole's_capture_is": {"inverted": "HSE06, DD-r²SCAN, HISS and r²SCAN"}, "range_of_λ_among_the_hybrids_as_percent_of_its_mean": 20}, "atoms_in_HSE06": {"orbital_that_takes_the_carrier": "By Löwdin's projections at x = 0.4 and one k-point, which can make like atoms differ, it has 37% on Ga1 (mostly s) and 6% on Zr1 (mostly d), and 10% on the half of the atoms that is furthest from the defect.", "bonds_and_near_distances_that_change_most_Å_from_-2_to_-3": ["O5–Ga2 2.024 → 2.739", "O8–Ga1 2.085 → 2.738", "O6–Ga1 2.030 → 2.313", "O10–Ga1 2.236 → 2.515", "Hf2–O5 2.369 → 2.100", "Hf1–O8 2.322 → 2.091"], "columns": "atom | place at x = 0, in Å from the defect's middle | move to x = 1, in Å | moments at x = 0 and 1, in μB | Bader charges likewise", "nearest_atoms": ["Ga1 | 1.31 -1.20 0.00 | -0.12 0.24 -0.01 | 0.00 0.46 | 2.03 1.47", "Ga2 | -1.31 1.20 0.00 | -0.10 -0.08 0.17 | 0.00 0.01 | 2.03 2.00", "O1 | 0.31 0.18 -0.85 | -0.10 0.41 0.10 | 0.00 0.07 | -1.34 -1.34", "O2 | -2.34 -0.19 -0.83 | 0.01 -0.08 0.06 | 0.00 0.00 | -1.36 -1.37", "O3 | -0.89 0.40 1.72 | -0.03 -0.02 0.13 | 0.00 0.00 | -1.35 -1.36", "O4 | 1.77 -0.29 1.68 | -0.02 0.02 0.08 | 0.00 0.03 | -1.36 -1.36", "O5 | -0.52 2.56 -1.27 | 0.27 0.41 -0.21 | 0.00 0.01 | -1.38 -1.36", "O6 | -0.09 -2.27 1.02 | -0.18 -0.04 0.16 | 0.00 0.05 | -1.36 -1.36", "O7 | 2.94 -0.24 -0.86 | 0.01 -0.02 -0.01 | 0.00 0.05 | -1.36 -1.37", "O8 | 2.15 -2.57 -1.33 | 0.29 -0.30 -0.19 | 0.00 0.03 | -1.38 -1.37", "O9 | -2.73 2.33 1.03 | -0.02 -0.04 0.00 | 0.00 0.00 | -1.36 -1.36", "O10 | 2.52 -2.67 1.18 | -0.01 -0.07 0.01 | 0.00 0.02 | -1.37 -1.36", "O11 | -0.10 2.76 1.22 | -0.07 -0.01 -0.07 | 0.00 0.00 | -1.36 -1.37", "O12 | -0.58 -2.49 -1.53 | 0.03 0.03 0.03 | 0.00 0.03 | -1.34 -1.35", "Zr1 | 0.89 -3.62 2.36 | -0.02 0.00 0.00 | 0.00 0.02 | 2.73 2.72", "Hf1 | 3.81 -3.64 -0.12 | 0.01 0.01 -0.03 | 0.00 0.01 | 2.77 2.76", "Hf2 | 1.18 3.72 -0.09 | 0.01 0.00 -0.05 | 0.00 0.00 | 2.77 2.77"]}, "curves_in_HSE06": {"columns": "x | Q in u½Å | the cell's energy in eV above its own minimum, of Ga_Hf–Ga_Hf(-2) | of Ga_Hf–Ga_Hf(-3). Brackets mark a point that the curve leaves out, as one charge's electrons are changing their state there or before it, and a dash one that wasn't obtained.", "points": ["-0.62 | -3.39 | 2.674 | (3.020)", "-0.50 | -2.73 | 1.461 | (1.813)", "-0.36 | -1.98 | 0.637 | (0.996)", "-0.26 | -1.41 | 0.279 | (0.643)", "0.00 | 0.00 | 0.000 | (0.369)", "0.20 | 1.10 | 0.096 | (0.451)", "0.40 | 2.20 | 0.311 | 0.384", "0.60 | 3.30 | 0.583 | 0.209", "0.80 | 4.40 | 0.899 | 0.060", "1.00 | 5.50 | 1.274 | 0.000", "1.32 | 7.25 | 2.054 | 0.184", "1.56 | 8.60 | 2.879 | 0.620", "1.83 | 10.06 | 4.029 | 1.414", "2.10 | 11.55 | 5.542 | 2.616"]}, "host_crystal": {"primitive_cell_Å": ["0.0000 5.0511 0.0000", "-0.0077 0.0000 5.0781", "5.2654 0.0000 -0.0080"], "supercell_matrix": [[-2, 1, -1], [1, -2, -1], [-1, -2, 1]], "nearest_image_Å": 12.5, "means_over_directions_in_r²SCAN": {"optical_permittivity": 4.88, "static_permittivity": 23.6, "mean_longitudinal_optical_phonon_meV": 83}, "masses_of_one_band_and_valley_in_HSE06": {"electron": {"density_of_states": 1.8, "harmonic_mean": 1.8}, "hole": {"density_of_states": 2.5, "harmonic_mean": 1.7}}}, "notes_on_the_results": {"notes_with_values_in_HSE06_unless_they_name_another_method": ["Ga_Hf–Ga_Hf(-3) is never the lowest charge (a negative U), by at least 0.25 eV: -2 and -4 are equal at 5.29 eV from the valence band's edge.", "In the search for starts this pair at -3 lay above its separated parts at every Fermi level, so there it isn't bound, and would last only while they can't move.", "In r²SCAN the level lies outside the gap, so one of the two charges would give up its carrier to a band.", "With no defect, this host traps electrons in HSE06, and this level is little deeper than that, if at all. "]}, "run_times": ["HSE06 relaxation and search for lower electronic states in our DFT code, 3 runs (144 atoms): 25 to 32 s each on one H100.", "HSE06 in our DFT code: both charges' relaxations, the points of both curves, and the searches for lower electronic states (144 atoms): 230 s on one H100.", "HSE06 relaxation of the perfect supercell, and band edges in the primitive cell, in our DFT code (144 atoms): 24 s on one H200.", "HSE06 electron–phonon couplings with the band edges in our DFT code (144 atoms): 98 s on one H100.", "DD-r²SCAN in our DFT code: both charges' relaxations, the points of both curves, and the searches for lower electronic states (144 atoms): 297 s on one H100.", "DD-r²SCAN relaxation of the perfect supercell, and band edges in the primitive cell, in our DFT code (144 atoms): 24 s on one H200.", "HISS in our DFT code: both charges' relaxations, the points of both curves, and the searches for lower electronic states (144 atoms): 302 s on one H100.", "HISS relaxation of the perfect supercell, and band edges in the primitive cell, in our DFT code (144 atoms): 34 s on one H200.", "r²SCAN in our DFT code: both charges' relaxations, the points of both curves, and the searches for lower electronic states (144 atoms): 1,159 s on 32 vCPUs (AMD EPYC 9755).", "r²SCAN relaxation of the perfect supercell, and band edges in the primitive cell, in our DFT code (144 atoms): 17 s on 32 vCPUs (AMD EPYC)."]}